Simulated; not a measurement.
{"formula": "Sr2Hf3O8", "space_group": "C2/m", "property": "point defect", "of": {"defect": "N on O's site", "site": ["O", "4i", 0.0961, 0, 0.4071]}, "method": {"name": "HSE06 supercell at one k-point, with the atoms held where r²SCAN left them after a search in PBEsol, and corrected for its size", "program": "VASP 6.6.1, with our DFT code for the band gap and the permittivities, and pydefect 0.10.1 for the correction"}, "notes": ["Only the nearest neighbours are listed, so longer bonds may be left out.", "The remaining notes are on the crystal's structure and ground state.", "The gap in r²SCAN is typically 20 to 30% too narrow, by our tests."], "caution": "Some of these results are doubtful; see the notes after them.", "values": {"host_band_gap_eV": 5.95, "stable_charges": [3, 2, 0, -1], "transition_levels": [{"charges": "+3/+2", "above_valence_band_eV": 0.41, "below_conduction_band_eV": 5.55}, {"charges": "+2/0", "above_valence_band_eV": 1.4, "below_conduction_band_eV": 4.55}, {"charges": "0/-1", "above_valence_band_eV": 2.09, "below_conduction_band_eV": 3.86}]}, "structure": {"cell": {"a": 11.859, "b": 6.515, "c": 5.451, "beta": 110.71}, "sites": [["Sr", "4i", 0.2798, 0, 0.8409], ["Hf", "2a", 0, 0, 0], ["Hf", "4h", 0, 0.2629, 0.5], ["O", "4i", 0.0961, 0, 0.4071], ["O", "4i", 0.3969, 0, 0.5445], ["O", "8j", 0.1027, 0.2169, 0.8912]], "relaxed_in": "r²SCAN", "starting_structure": "a calculated one from the Alexandria database"}, "ground_state": {"method": "r²SCAN", "program": "our DFT code", "energy_above_hull_meV_per_atom": 69, "magnetic_order": "none"}, "notes_on_the_results": {"notes": ["Charges from +3 to −1 were calculated, in a supercell of 65 atoms whose images lie 9.9 Å apart. There, at one mean-value k-point, away from Γ, VASP relaxed 23 defect structures with PBEsol, and then, with r²SCAN, the best at each charge that the defect held. A relaxation stops, often at its first step in the second functional, once it is predicted to gain under 4 meV more in the first or 8 meV in the second, and that gain is counted. One that runs out of steps may have up to 50 meV left. The size correction (after Kumagai and Oba) uses a static permittivity of 9.4 to 17.6 by axis. Of three sites it is on the one that is lowest at a charge of −1, by 0.28 and 0.49 eV in PBEsol. Its other charges were started only there, and on another site its levels may differ.", "VASP then ran HSE06 on five of the defect's structures and on the perfect cell, with the atoms held. Those are the states that were stable in r²SCAN or might become so, and the hybrid hasn't tested any other charge. The valence-band top is the perfect cell's highest level, moved by r²SCAN's step from its k-point to the true top, and the gap of 6.0 eV is HSE06's by our DFT code. These values leave out spin–orbit coupling, which hardly changes the ground state's gap.", "As the Fermi level rises through the gap, the defect's charge goes from +3 to +2, then 0, then −1. (+3/+2) lies 0.41 eV above the valence-band top and 5.55 eV below the conduction-band bottom. (+2/0) lies 1.40 eV above the valence-band top and 4.55 eV below the conduction-band bottom. It takes more than one electron at once (negative U), and there the charge +1 lies 0.20 eV higher. (0/−1) lies 2.09 eV above the valence-band top and 3.86 eV below the conduction-band bottom.", "Counting from the valence-band top, the study from r²SCAN's energies, in the same gap, has (+3/+2) at 0.40 eV; (+2/+1) at 1.26 eV; (+1/0) at 1.26 eV; (0/−1) at 2.11 eV.", "At a charge of −1, it has 3 Hf at 2.06 to 2.14 Å and 1 Sr at 2.58 Å, where O had 3 Hf at 2.11 to 2.21 Å and 1 Sr at 2.59 Å. At a charge of 0, with one unpaired electron and 76% of the atoms' spin on one N, it has 3 Hf at 2.16 to 2.26 Å and 1 Sr at 2.63 Å, where O had 3 Hf at 2.11 to 2.21 Å and 1 Sr at 2.59 Å. At a charge of +2, with one unpaired electron and 64% of the atoms' spin on one N, it has 1 O at 1.43 Å and 2 Hf at 2.17 Å, where O had 3 Hf at 2.11 to 2.21 Å and 1 Sr at 2.59 Å (of which 1 Sr is now 3.09 Å away and 1 Hf is now 2.76 Å away), and lies 0.7 Å off the site, and one O atom has moved 0.7 Å towards the defect's site. At a charge of +3, it has 1 O at 1.27 Å and 2 Hf at 2.11 to 2.15 Å, where O had 3 Hf at 2.11 to 2.21 Å and 1 Sr at 2.59 Å (of which 1 Sr is now 3.99 Å away and 1 Hf is now 3.25 Å away), and lies 1.6 Å off the site.", "At a charge of +3, HSE06 leaves a force of 1.3 eV/Å, net of any in the perfect cell, on an atom, so that state might gain up to some tenths of an eV by relaxing.", "In the study in r²SCAN, the last hole at a charge of +3 is bound hardly more deeply, if at all, than one that traps itself in the perfect crystal, which gains 0.79 eV with its self-interaction avoided. So it may belong or pass to the host, and that charge may not be stable. HSE06 often makes so wide a gap too narrow, by a few tenths of an eV or, in the widest, by over 2 eV, so levels may lie further from one edge or both than is given, and one just inside the true gap may be missed."], "on_the_method": {"known_error": "Only two deep acceptors' levels were checked, which were 0.06 and 0.13 eV deeper than measured."}}, "run_times": {"this_property": ["Our DFT code, r²SCAN single point (13 atoms, 48 k-points): 8 s on 4 vCPUs (Intel Xeon 6975P-C).", "Our DFT code, HSE06 single point with band energies (13 atoms, 30 k-points, bands at 5 k-points): 40 s on 16 vCPUs (AMD EPYC).", "Our DFT code, r²SCAN single point with band energies (13 atoms, 135 k-points, bands at 4 k-points): 20 s on 4 vCPUs (Intel Xeon 6975P-C).", "Our DFT code, r²SCAN DFPT Γ-point phonons, permittivity and Born charges with their ground state (13 atoms, 48 k-points, further k-points of its own for the field's response): 5 s on one H100 GPU.", "pydefect, finite-size charge corrections, 29 runs: 2 to 3 s each on 4 vCPUs (AMD EPYC), summing to 69 s.", "Its runs, timed or not, include those on the perfect crystal, and the semilocal search for the defect's structures."]}}